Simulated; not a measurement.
{"material": "amorphous SiO₂/largely crystalline HfO₂ with an oxide layer of 75% Nb and 25% Ge", "family": "dipole layers between amorphous silica and largely crystalline hafnia", "design": {"dopant": "Ge", "codopant": "Nb", "share": 75}, "added_cations_1e14_per_cm2": {"Ge": 1.81, "Nb": 5.44}, "method": "Learned potentials made this structure. NEP89 quenched the two films, and PET-MAD relaxed them, and then, with every mass set to 25 u, melted the middle of the stack at 5000 K, held it at 3200 K for 4.5 ps, cooled it to 1400 K in 9 ps and then to 100 K, and relaxed it. r²SCAN at 500 eV (PAW, Γ point, dipole correction) then relaxed it for up to 12 steps, towards 0.12 eV/Å. Atoms tagged 0 stayed where the potentials put them, and those tagged 2 moved as one body. The undoped stacks' and crystalline oxides' values were calculated beforehand in the DFT code, with the same PAW files. A threshold shift is the vacuum step of a blank, which is the same stack with a layer of HfO₂, less this stack's.", "check_against_measurements": "This method missed its check: for six elements, differences between mean shifts were 0.32 V off, where 0.25 was allowed and predicting no change gives 0.44. That supports a large change's direction, and not its size. The other quantities are unchecked. No measured shift was compared for Ge. No measured shift was compared for Nb.", "limits": "There is no silicon channel, gate metal or fixed charge, and the layer was put at the interface by hand. The potentials have no explicit long-range electrostatics. PET-MAD's energies favour large dipoles more than r²SCAN's do, so it probably exaggerates differences between layers. The slab's free faces can set its gap. The melt's height is fixed by an assumed volume for each oxide, which the added thickness mostly repeats.", "note": "This is one small glass. Its step scatters from glass to glass by 0.6 to 1.2 V, depending on the layer, so only the mean of many is a prediction. A state's shares are as the DFT code divides it among the atoms, and another division would give other shares.", "zero_of_the_shifts": "The blank only adds HfO₂ to HfO₂, which should shift nothing, yet its vacuum step lies 0.26 ± 0.05 V from that of the stack with no layer, for an unknown cause. So the zero of these shifts is unsure by about that much, and those from the blank were mostly more negative than the measured ones. This layer's mean shift is negative from the blank and positive from the stack with no layer, so the calculation doesn't show which way it moves a threshold.", "threshold_shift_of_all_cells_V": {"mean": -0.16, "standard_error": 0.061, "cells": 126, "mean_from_the_stack_with_no_layer": 0.1}, "r2SCAN": {"vacuum_step_hafnia_less_silica_eV": -1.498, "slab_gap_eV": 3.576, "highest_filled_state_shares": {"O": 0.95, "Si": 0.0, "Hf": 0.01, "Ge": 0.0, "Nb": 0.04}, "lowest_empty_state_shares": {"O": 0.29, "Si": 0.0, "Hf": 0.05, "Ge": 0.0, "Nb": 0.65}, "threshold_shift_V": 0.764, "largest_force_left_eV_per_angstrom": 0.092, "dopants": {"Ge": {"effective_coordination_number": 3.96, "oxygen_bond_angstrom": 1.759, "share_of_its_oxygens_on_Si": 0.0, "share_of_its_oxygens_on_Hf": 0.57}, "Nb": {"effective_coordination_number": 5.0, "oxygen_bond_angstrom": 1.941, "share_of_its_oxygens_on_Si": 0.12, "share_of_its_oxygens_on_Hf": 0.62}}, "Si_O_Si_bridges": 46, "oxygens_on_one_Si": 4, "O_O_bonds": 0}, "structure_from_the_learned_potentials": {"cell_angstrom": [10.5, 10.5, 30.0], "elements": "O O Si O O O O O O O Si O O O Si Si O O Si Si O O Si Si O O Si O Si Si O Si Si Si Si Si O Si Si O Si O Si O O O O O Si O O O O O O Si O O O O O O O Si O O Si O O O O O O Hf Hf Hf O O O Hf O O O O O Hf O O O Hf Hf Hf O O O Hf O O O O O Hf O O O O O O O Hf O O O O Hf O Hf O O Hf Hf O O O Hf O O O O O Hf O Hf Hf Hf Hf O Hf O O O Hf O Hf O O O Ge O O Nb O Nb O Nb Nb O O Nb O O O O O O Ge O Nb O O O", "tags": "101000101101001011110110100000111000111111111010111100001000001000010111221122212111221111121222212112122121221211111212211122222221111211122221111111111111111111111111111", "positions_angstrom": [[8.579, 8.883, 10.197], [10.096, 2.97, 6.292], [1.198, 9.938, 11.529], [10.276, 7.886, 8.415], [8.275, 9.634, 7.771], [0.673, 5.413, 7.533], [8.283, 4.599, 10.673], [6.567, 9.819, 5.627], [1.131, 6.253, 9.962], [1.025, 0.924, 12.234], [7.968, 6.648, 6.641], [5.592, 4.925, 15.833], [10.433, 0.871, 7.836], [6.603, 4.826, 8.633], [6.507, 7.225, 12.38], [10.237, 1.318, 6.281], [0.534, 5.763, 14.827], [9.159, 2.08, 13.002], [7.987, 1.496, 12.019], [2.227, 5.566, 10.941], [8.426, 7.992, 5.785], [3.907, 2.123, 11.37], [5.207, 2.84, 12.071], [3.906, 7.888, 8.191], [3.42, 6.621, 11.203], [9.047, 0.356, 5.657], [1.273, 0.52, 8.667], [5.052, 3.951, 6.811], [8.095, 9.594, 6.159], [8.754, 8.41, 8.723], [5.729, 3.916, 10.988], [3.845, 8.182, 11.242], [3.205, 2.661, 9.985], [2.573, 0.771, 6.127], [4.541, 2.48, 7.262], [5.128, 10.182, 6.292], [2.634, 9.184, 11.788], [0.207, 2.331, 12.527], [8.835, 9.059, 11.768], [7.975, 7.911, 12.448], [6.748, 4.952, 10.275], [5.196, 8.231, 12.187], [1.401, 4.793, 13.891], [2.781, 4.209, 10.239], [1.61, 5.355, 12.404], [2.347, 10.496, 7.563], [6.471, 1.878, 12.421], [4.578, 6.407, 8.042], [9.231, 3.368, 10.226], [0.064, 3.204, 11.143], [6.443, 6.364, 10.994], [8.353, 2.006, 10.504], [7.896, 7.128, 8.21], [5.435, 1.147, 6.974], [3.135, 2.264, 6.466], [9.962, 4.317, 7.254], [8.108, 10.419, 12.182], [4.354, 2.448, 8.868], [2.32, 7.533, 7.952], [6.473, 6.124, 6.283], [8.878, 5.3, 6.531], [1.109, 0.936, 5.446], [4.122, 8.548, 9.672], [0.96, 6.769, 8.427], [9.624, 3.639, 8.701], [4.681, 8.892, 7.177], [5.628, 5.337, 7.434], [1.925, 1.827, 9.43], [3.78, 10.468, 5.368], [10.432, 9.056, 12.077], [8.189, 5.266, 16.421], [0.992, 10.025, 9.905], [5.683, 5.591, 22.622], [6.938, 2.089, 24.203], [8.464, 4.075, 18.262], [5.854, 2.015, 20.478], [8.406, 5.594, 22.808], [5.684, 2.09, 22.621], [5.646, 0.341, 24.578], [1.56, 5.873, 16.603], [5.644, 7.346, 24.577], [1.712, 7.237, 20.73], [4.501, 0.191, 20.882], [9.749, 0.32, 20.912], [0.391, 3.842, 24.569], [9.522, 7.342, 23.096], [0.54, 9.944, 16.013], [9.705, 7.388, 20.89], [7.002, 3.592, 19.896], [3.13, 0.371, 19.318], [8.476, 0.264, 19.278], [6.94, 9.088, 24.203], [5.299, 2.131, 15.973], [3.158, 2.092, 22.817], [5.686, 9.087, 22.62], [9.52, 3.842, 23.095], [0.392, 0.341, 24.57], [7.021, 7.205, 20.818], [8.408, 9.091, 22.809], [1.666, 1.938, 18.609], [2.145, 9.066, 19.15], [4.27, 7.344, 23.107], [9.866, 9.142, 18.866], [8.087, 7.34, 24.626], [2.832, 3.842, 24.629], [4.485, 7.445, 20.936], [5.644, 3.844, 24.578], [5.774, 7.451, 16.356], [8.085, 3.842, 24.622], [1.683, 9.091, 24.203], [9.699, 5.649, 18.972], [0.39, 7.342, 24.57], [2.726, 4.78, 14.905], [9.821, 3.88, 21.021], [5.98, 5.428, 20.469], [3.297, 9.313, 15.187], [0.385, 2.176, 20.448], [0.434, 5.586, 22.613], [7.406, 9.001, 19.276], [1.684, 5.59, 24.202], [6.939, 5.592, 24.203], [1.794, 3.774, 20.56], [7.065, 0.408, 20.833], [5.844, 10.049, 16.237], [9.521, 0.343, 23.097], [3.156, 9.094, 22.817], [2.832, 0.342, 24.632], [3.156, 5.593, 22.816], [0.431, 2.09, 22.615], [8.087, 0.34, 24.625], [4.272, 0.343, 23.108], [1.687, 0.487, 20.694], [5.865, 9.049, 20.54], [0.663, 9.082, 20.498], [3.188, 7.294, 19.264], [4.272, 3.844, 23.106], [0.924, 3.246, 13.642], [3.334, 3.938, 19.284], [0.475, 4.019, 17.012], [0.433, 9.087, 22.615], [8.404, 2.091, 22.809], [1.685, 2.091, 24.201], [2.83, 7.342, 24.63], [0.578, 5.52, 20.463], [7.842, 2.771, 16.835], [7.261, 5.736, 18.871], [3.165, 3.738, 17.16], [2.189, 10.464, 15.926], [4.68, 8.897, 18.734], [4.629, 3.842, 21.004], [4.446, 3.728, 15.366], [8.239, 7.595, 17.47], [7.346, 6.664, 15.648], [1.947, 5.601, 18.784], [8.373, 7.258, 19.368], [9.622, 8.773, 16.65], [4.261, 2.129, 19.186], [3.141, 7.26, 17.128], [6.826, 1.211, 16.768], [3.275, 0.019, 17.321], [9.358, 2.2, 19.038], [0.366, 7.411, 16.932], [4.718, 3.46, 13.484], [8.444, 0.016, 17.083], [2.005, 1.715, 15.641], [1.638, 2.742, 17.022], [6.593, 6.46, 13.829], [4.512, 8.82, 16.682], [8.655, 8.096, 15.175], [6.568, 1.158, 18.575], [4.51, 5.575, 19.126]]}, "structure_after_r2SCAN": {"cell_angstrom": [10.5, 10.5, 30.0], "elements": "O O Si O O O O O O O Si O O O Si Si O O Si Si O O Si Si O O Si O Si Si O Si Si Si Si Si O Si Si O Si O Si O O O O O Si O O O O O O Si O O O O O O O Si O O Si O O O O O O Hf Hf Hf O O O Hf O O O O O Hf O O O Hf Hf Hf O O O Hf O O O O O Hf O O O O O O O Hf O O O O Hf O Hf O O Hf Hf O O O Hf O O O O O Hf O Hf Hf Hf Hf O Hf O O O Hf O Hf O O O Ge O O Nb O Nb O Nb Nb O O Nb O O O O O O Ge O Nb O O O", "tags": "101000101101001011110110100000111000111111111010111100001000001000010111221122212111221111121222212112122121221211111212211122222221111211122221111111111111111111111111111", "positions_angstrom": [[8.487, 8.82, 10.201], [10.096, 2.97, 6.292], [1.085, 9.825, 11.481], [10.276, 7.886, 8.415], [8.275, 9.634, 7.771], [0.673, 5.413, 7.533], [8.232, 4.552, 10.683], [6.567, 9.819, 5.627], [1.104, 6.248, 9.95], [0.946, 0.799, 12.192], [7.968, 6.648, 6.641], [5.165, 4.629, 15.895], [10.433, 0.871, 7.836], [6.603, 4.826, 8.633], [6.367, 7.147, 12.331], [10.237, 1.318, 6.281], [0.074, 5.522, 14.567], [9.086, 1.978, 12.945], [7.88, 1.444, 11.981], [2.191, 5.527, 10.896], [8.426, 7.992, 5.785], [3.879, 2.065, 11.335], [5.13, 2.834, 12.055], [3.906, 7.888, 8.191], [3.395, 6.557, 11.175], [9.047, 0.356, 5.657], [1.273, 0.52, 8.667], [5.052, 3.951, 6.811], [8.095, 9.594, 6.159], [8.754, 8.41, 8.723], [5.668, 3.923, 10.996], [3.765, 8.13, 11.222], [3.191, 2.634, 9.967], [2.573, 0.771, 6.127], [4.541, 2.48, 7.262], [5.128, 10.182, 6.292], [2.511, 9.069, 11.75], [0.125, 2.191, 12.446], [8.691, 8.986, 11.775], [7.823, 7.847, 12.475], [6.707, 4.932, 10.267], [5.096, 8.198, 12.177], [1.16, 4.694, 13.737], [2.749, 4.174, 10.211], [1.499, 5.31, 12.314], [2.347, 10.496, 7.563], [6.398, 1.895, 12.454], [4.578, 6.407, 8.042], [9.151, 3.311, 10.192], [-0.012, 3.077, 11.079], [6.383, 6.375, 10.897], [8.232, 1.968, 10.463], [7.896, 7.128, 8.21], [5.435, 1.147, 6.974], [3.135, 2.264, 6.466], [9.962, 4.317, 7.254], [7.951, 10.36, 12.146], [4.354, 2.448, 8.868], [2.32, 7.533, 7.952], [6.473, 6.124, 6.283], [8.878, 5.3, 6.531], [1.109, 0.936, 5.446], [4.089, 8.538, 9.675], [0.96, 6.769, 8.427], [9.624, 3.639, 8.701], [4.681, 8.892, 7.177], [5.628, 5.337, 7.434], [1.91, 1.806, 9.436], [3.78, 10.468, 5.368], [10.3, 8.982, 12.053], [7.688, 4.852, 16.258], [0.934, 9.986, 9.864], [4.825, 5.133, 22.407], [6.08, 1.631, 23.988], [7.652, 3.621, 18.109], [5.027, 1.558, 20.272], [7.548, 5.135, 22.593], [4.826, 1.632, 22.406], [4.788, -0.118, 24.363], [0.839, 5.523, 16.44], [4.786, 6.888, 24.362], [0.874, 6.789, 20.537], [3.659, -0.267, 20.675], [8.913, -0.132, 20.715], [-0.467, 3.384, 24.355], [8.664, 6.883, 22.881], [-0.209, 9.503, 15.756], [8.864, 6.956, 20.671], [6.175, 3.15, 19.728], [2.307, -0.062, 19.09], [7.657, -0.175, 19.083], [6.082, 8.63, 23.988], [4.611, 1.801, 15.702], [2.3, 1.634, 22.602], [4.828, 8.628, 22.405], [8.663, 3.383, 22.88], [-0.466, -0.117, 24.355], [6.186, 6.735, 20.604], [7.55, 8.632, 22.594], [0.929, 1.586, 18.356], [1.351, 8.618, 18.985], [3.412, 6.886, 22.893], [9.076, 8.751, 18.655], [7.23, 6.881, 24.411], [1.975, 3.383, 24.415], [3.659, 6.986, 20.736], [4.787, 3.386, 24.363], [5.036, 7.117, 16.058], [7.227, 3.383, 24.407], [0.825, 8.632, 23.988], [8.89, 5.198, 18.78], [-0.467, 6.883, 24.355], [2.381, 4.734, 14.852], [8.977, 3.435, 20.802], [5.142, 4.963, 20.255], [2.544, 8.842, 14.952], [-0.431, 1.742, 20.237], [-0.424, 5.127, 22.399], [6.618, 8.553, 19.107], [0.826, 5.131, 23.987], [6.082, 5.133, 23.988], [0.965, 3.321, 20.363], [6.229, -0.045, 20.634], [5.007, 9.72, 16.092], [8.663, -0.116, 22.882], [2.298, 8.636, 22.602], [1.974, -0.116, 24.417], [2.298, 5.135, 22.601], [-0.427, 1.631, 22.4], [7.229, -0.118, 24.41], [3.414, -0.116, 22.894], [0.848, 0.07, 20.447], [5.044, 8.606, 20.331], [-0.159, 8.648, 20.293], [2.383, 6.851, 19.096], [3.414, 3.386, 22.891], [0.901, 3.105, 13.51], [2.51, 3.46, 19.066], [-0.117, 3.628, 16.664], [-0.425, 8.628, 22.4], [7.546, 1.632, 22.594], [0.827, 1.633, 23.987], [1.972, 6.883, 24.416], [-0.233, 5.067, 20.26], [7.048, 2.386, 16.667], [6.428, 5.282, 18.641], [2.554, 3.26, 16.927], [1.445, 10.011, 15.662], [3.902, 8.458, 18.538], [3.781, 3.38, 20.786], [3.982, 3.524, 15.251], [7.44, 7.184, 17.286], [6.724, 6.215, 15.577], [1.162, 5.147, 18.605], [7.538, 6.79, 19.17], [8.92, 8.389, 16.501], [3.466, 1.661, 18.977], [2.394, 6.856, 16.981], [6.075, 0.784, 16.562], [2.44, -0.444, 17.108], [8.57, 1.752, 18.832], [-0.384, 7.004, 16.86], [4.506, 3.461, 13.418], [7.677, -0.38, 16.884], [1.234, 1.242, 15.366], [1.005, 2.329, 16.721], [6.284, 6.194, 13.656], [3.752, 8.369, 16.476], [8.026, 7.669, 15.055], [5.789, 0.747, 18.374], [3.696, 5.108, 18.913]]}, "run_times": ["melt and quench of 2 cells with the learned potential PET-MAD, 64 runs (171 atoms): 3,231 to 6,951 s each on 4 vCPUs (AMD EPYC).", "r²SCAN relaxation, 127 runs (171 atoms): 97 to 907 s each on 16 vCPUs (AMD EPYC, Intel Xeon).", "HSE06 single point, 4 runs (171 atoms): 388 to 1,281 s each on 16 vCPUs (AMD EPYC, Intel Xeon)."]}